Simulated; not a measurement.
{"formula": "TbPtIn", "space_group": "P-62m", "property": "surface energy and work function", "of": {"face": "(0 0 0 1)", "terminations": ["Tb3Pt, with Pt2In3 at 1.93 Å beneath it as cut", "Pt2In3, with Tb3Pt at 1.93 Å beneath it as cut"]}, "method": {"name": "r²SCAN on a slab", "program": "our DFT code", "known_error": "In our r²SCAN tests, work functions were 0.2 eV too low on average and up to 0.7 (37 faces of 16 crystals), and five elements' mean surface energies within 21% of measurement; compounds' are untested."}, "notes": ["The surface stress is rough: in our test on one face of a metal, it went from 0.8 to 1.9 N/m with the mesh and the thickness.", "The cut breaks 17.8 Tb–In (3.20 to 3.34 Å), 11.9 Tb–Pt (3.02 Å) and 5.9 Pt–In (2.77 Å) bonds per nm², for the two new faces together.", "The slab's two sides differ, so its energy and stress are their means, and any pair of numbers is in the order of the terminations.", "The slab is bare and stoichiometric. A learned potential (PET-OMat) chose its cut and starting positions, from which r²SCAN relaxed it, with its middle held. A reconstruction may have been missed, and no other thickness was tried.", "The values leave out spin–orbit coupling.", "The remaining notes are on the crystal's structure and ground state.", "Tb is calculated as trivalent, with its 4f electrons held in the core, so their moment and levels are left out. Its PAW file is pslibrary's, regenerated with an added f projector that was set by agreement with VASP.", "The ground state's values with spin–orbit coupling are our DFT code's without it, plus the changes that VASP finds in r²SCAN, since our DFT code can't add it with our PAW files that hold 4f electrons in the core."], "caution": "The crystal's structure or ground state is in some doubt; see the notes after the results.", "values": {"mean_surface_energy_J_per_m2": 1.38, "work_function_eV": [3.03, 4.09], "mean_tensile_surface_stress_averaged_over_directions_N_per_m": 1.1, "outer_atoms_move_out_from_slab_middle_A": [{"Tb": -0.13, "Pt": -0.07}, {"Pt": -0.24, "In": 0.06}]}, "structure": {"cell": {"a": 7.642, "c": 3.861}, "sites": [["Tb", "3f", 0.4068, 0, 0], ["Pt", "1a", 0, 0, 0], ["Pt", "2d", "1/3", "2/3", 0.5], ["In", "3g", 0.7404, 0, 0.5]], "relaxed_in": "r²SCAN", "starting_structure": "a calculated one from the Materials Project", "slab": {"atoms": 27, "thickness_A": 11.6, "surface_cell": {"a": 7.64, "b": 7.64, "gamma": 120.0}}}, "ground_state": {"method": "r²SCAN", "program": "our DFT code", "energy_above_hull_meV_per_atom": 0, "magnetic_order_without_4f_moments": "none"}, "notes_on_the_results": {"notes": ["The remaining notes are on the crystal's structure and ground state.", "Learned potentials relaxed some other structures of this formula and put them higher, and DFT didn't calculate them, so one may still be lower."]}, "run_times": {"this_property": ["The learned potential PET-OMat, first guess at the structure, which DFT may not use (9 atoms): 7 s on 4 vCPUs (AMD EPYC).", "The learned potential PET-OMat, screening and relaxations of candidate slabs, 3 runs (at most 112 atoms): from 29 s (1 face) to 2.8 min (11 faces) on 16 vCPUs, summing to 4.2 min.", "Our DFT code, r²SCAN relaxation in a fixed cell, 3 runs (cell with vacuum): from 23 s (27 atoms, 25 k-points, 4 steps) to 1.7 min (36 atoms, 25 k-points, 5 steps) on 16 vCPUs (AMD EPYC), summing to 2.6 min.", "Our DFT code, r²SCAN single point, 3 runs (cell with vacuum): from 34 s (18 atoms, 112 k-points) to 70 s (36 atoms, 49 k-points) on 16 vCPUs (AMD EPYC), summing to 2.4 min.", "Our DFT code, r²SCAN single point, 3 runs (9 atoms): from 35 s (1,088 k-points) to 2.2 min (1,176 k-points) on 4 vCPUs (AMD EPYC), summing to 4.4 min.", "Together these used 2.7 vCPU-hours.", "These runs were for 3 cuts of its faces together."]}}